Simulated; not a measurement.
{"formula": "Nb2Ni2Pd", "space_group": "P4/mbm", "property": "relaxed structure and formation energy", "method": {"name": "r²SCAN", "program": "dft", "known_error": "On alloys and other crystals with few anions or none in our tests, it missed measured formation enthalpies by 0.05 eV per atom and volumes by 1.5% on average. Its competing phases and elements may have used any of our builds. Put on one zero, their energies agreed within 0.13 meV per atom in nine of ten, but about one magnetic run in fifty ended in another state."}, "notes": ["A learned potential took the relaxation's first steps, and DFT finished it. No distortion of lower symmetry was looked for, except any that an order of spins or orbitals brings, so the crystal may be unstable against one.", "The hull is built from a list of measured and predicted phases of these elements, in the same method. Most of those were relaxed by a learned potential and then loosely by DFT, which in a few left the potential's cell as it was.", "In our tests the cohesive energies of 22 transition metals missed by 0.4 eV per atom on average, and a compound carries its elements' errors in proportion.", "The states at the Fermi level are averaged over about 0.1 eV.", "The formation energy is relative to bcc Nb, ferromagnetic fcc Ni and fcc Pd (ferromagnetic in r²SCAN, unlike the real metal; the moments lower that metal by about 10 meV per Pd atom).", "Our list of phases has no other structure of this formula, so none was compared."], "values": {"formation_energy_eV_per_atom": -0.23, "energy_above_hull_meV_per_atom": 67, "cohesive_energy_eV_per_atom": 5.48, "band_gap_eV": 0.0, "states_at_fermi_level_per_eV_per_atom": 0.97, "unenhanced_sommerfeld_coefficient_mJ_per_K2_per_mol_of_atoms": 2.28, "density_g_per_cm3": 9.44, "volume_Å3_per_atom": 14.41, "magnetic_order": "none", "dimensions_of_bonding": 3, "is_polar": false, "nearest_neighbours_Å": {"Ni–Ni": 2.39, "Nb–Ni": 2.48, "Ni–Pd": 2.64}, "neighbours": {"Nb": "6 Ni (2 at 2.48 and 4 at 2.60 Å), 4 Pd at 2.95 Å and 3 Nb (2 at 3.22 and 1 at 3.30 Å)", "Ni": "1 Ni at 2.39 Å, 6 Nb (2 at 2.48 and 4 at 2.60 Å) and 2 Pd at 2.64 Å", "Pd": "4 Ni at 2.64 Å, 8 Nb at 2.95 Å and 2 Pd at 3.22 Å"}, "lowest_mixture_of_other_formulas": [{"formula": "Nb7Ni6", "space_group": "R-3m", "share_of_atoms": 0.433, "formation_energy_eV_per_atom": -0.21, "structure_is_from": "the Materials Project"}, {"formula": "NbPd2", "space_group": "Immm", "share_of_atoms": 0.3, "formation_energy_eV_per_atom": -0.436, "structure_is_from": "the Materials Project"}, {"formula": "NbNi3", "space_group": "Pmmn", "share_of_atoms": 0.267, "formation_energy_eV_per_atom": -0.281, "structure_is_from": "the Materials Project"}], "energy_above_that_mixture_meV_per_atom": 67}, "structure": {"cell": {"a": 6.693, "c": 3.216}, "sites": [["Nb", "4g", 0.1743, 0.6743, 0], ["Ni", "4h", 0.3736, 0.8736, 0.5], ["Pd", "2b", 0, 0, 0.5]], "relaxed_in": "r²SCAN", "before_relaxation": {"source": "a calculated one from the Alexandria database", "space_group": "P4/mbm", "cell": {"a": 6.776, "c": 3.229}, "sites": [["Nb", "4g", 0.1742, 0.6742, 0], ["Ni", "4h", 0.3739, 0.8739, 0.5], ["Pd", "2b", 0, 0, 0.5]]}}, "notes_on_the_results": {"notes": ["No lower state came from starting with parallel or opposed spins."]}, "run_times": {"relaxation_and_ground_state": ["The learned potential PET-OMat, first guess at the structure, which DFT may not use (10 atoms): 7 s on 4 vCPUs (Intel Xeon).", "r²SCAN single point, 13 runs: from 6 s (10 atoms, 216 k-points, light settings) to 48 s (20 atoms, 108 k-points, spin-polarised, light settings) on 4 vCPUs, summing to 4.0 min.", "r²SCAN single point, 4 runs (spin-polarised, light settings): from 6 s (10 atoms, 216 k-points) to 20 s (20 atoms, 108 k-points) on 16 vCPUs, summing to 48 s.", "r²SCAN relaxation (10 atoms, 252 k-points, 6 steps): 38 s on 4 vCPUs (Intel Xeon).", "r²SCAN single point with band energies (10 atoms, 300 k-points, bands at 168 k-points): 12 s on 16 vCPUs (Intel Xeon).", "Together these used 35 vCPU-minutes."]}}